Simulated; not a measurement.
{"formula": "NaLi2PuBr6", "space_group": "R3", "property": "band gap", "method": {"name": "HSE06, without phonons or spin–orbit coupling", "program": "dft", "known_error": "We have no test on such magnets, and in our tests on four magnetic dioxides of actinides HSE06 missed the measured gap by 0.3 eV on average."}, "notes": ["The least direct gap is taken within one spin.", "Spin–orbit coupling, which is left out, splits a partly filled f shell, and may change this gap markedly.", "Coordinates of k are in the reciprocal axes of the conventional cell.", "The remaining notes are on the crystal's structure and ground state.", "A partly filled 5f shell has several states in r²SCAN, and a calculation can end in one that is up to 0.1 eV per atom above the lowest, with another gap and another ranking of the magnetic orders.", "r²SCAN puts the filled 5f levels of plutonium too high and the empty ones too low, so the real gap may be much wider than r²SCAN's, as it was by 1.5 to 2 eV in our tests of three dioxides.", "r²SCAN+rVV10 can choose the wrong magnetic order, or give one to a crystal that really has none."], "caution": "The crystal's structure or ground state is in some doubt; see the notes after the results.", "values": {"band_gap_eV": 3.45, "gap_type": "indirect", "valence_top_at": "Γ", "conduction_bottom_at": "zone-boundary point k = (0.5, 0, 0.5)", "least_direct_gap_eV": 3.49, "least_direct_gap_at": "Γ", "band_gap_with_spin_orbit_eV": null}, "structure": {"cell": {"a": 7.039, "c": 19.263}, "sites": [["Na", "3a", 0, 0, 0], ["Li", "3a", 0, 0, 0.1957], ["Li", "3a", 0, 0, 0.6996], ["Pu", "3a", 0, 0, 0.5067], ["Br", "9b", 0.0298, 0.3407, 0.7699], ["Br", "9b", 0.0396, 0.7008, 0.2701]], "relaxed_in": "r²SCAN+rVV10", "starting_structure": "a calculated one from the Alexandria database"}, "ground_state": {"method": "r²SCAN+rVV10", "program": "dft", "energy_above_hull_meV_per_atom": 28, "band_gap_eV": 1.11, "band_gap_with_spin_orbit_eV": 0.96, "magnetic_order": "ferromagnetic", "kind_of_order_is_decided_in_this_method": false}, "notes_on_the_results": {"notes": ["Both edges belong to the majority spin.", "HSE06 with spin–orbit coupling isn't set up here for magnets. The change that the coupling makes in r²SCAN+rVV10 would leave a gap of 3.30 eV, but what it does to this partly filled shell there needn't hold in HSE06.", "The remaining notes are on the crystal's structure and ground state.", "The ground state's moments on plutonium are the spins alone, without the orbital moments that spin–orbit coupling brings. The real moments on plutonium, and their order, may be quite different, or they may vanish.", "The magnetic order is undecided, since the lowest states are too close to rank with confidence.", "A distortion to a lower symmetry shifts atoms by up to 0.03 Å, which is averaged out in the structure that is given."]}, "run_times": {"this_property": ["HSE06 single point with band energies, 2 runs (10 atoms, 3×3×3 k-mesh, bands at 9 k-points, spin-polarised): 7.3 to 9.2 min each on 16 vCPUs (Intel Xeon).", "PBEsol+U single point, 3 runs (10 atoms, 12 k-points, spin-polarised): 28 to 63 s each on 4 vCPUs (Intel Xeon), summing to 2.5 min.", "PBEsol+U search for the lowest filling of the orbitals (10 atoms, 12 k-points, spin-polarised, light settings): 1.7 min on 4 vCPUs (Intel Xeon).", "Together these used 4.7 vCPU-hours."]}}